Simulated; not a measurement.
{"formula": "Cs2Ba(SeO3)2", "space_group": "R-3m", "property": "relaxed structure and formation energy", "method": {"name": "r²SCAN", "program": "dft", "known_error": "On oxides and halides in our tests, it missed measured formation enthalpies by 0.07 eV per atom and volumes by 1% on average. Its competing phases and elements may have used any of our builds. Put on one zero, their energies agreed within 0.13 meV per atom in nine of ten, but about one magnetic run in fifty ended in another state."}, "notes": ["A learned potential took the relaxation's first steps, and DFT finished it. No distortion of lower symmetry was looked for, except any that an order of spins or orbitals brings, so the crystal may be unstable against one.", "The hull is built from a list of measured and predicted phases of these elements, in the same method. Most of those were relaxed by a learned potential and then loosely by DFT, which in a few left the potential's cell as it was.", "The formation energy is relative to bcc Cs, bcc Ba, trigonal Se and O₂ molecules.", "Our list of phases has no other structure of this formula, so none was compared.", "The gap in r²SCAN is typically 20 to 30% too narrow, by our tests."], "values": {"formation_energy_eV_per_atom": -1.769, "energy_above_hull_meV_per_atom": 35, "cohesive_energy_eV_per_atom": 4.09, "band_gap_eV": 4.67, "gap_is_direct": true, "least_direct_gap_eV": 4.67, "density_g_per_cm3": 4.54, "volume_Å3_per_atom": 21.84, "magnetic_order": "none", "dimensions_of_bonding": 3, "is_polar": false, "nearest_neighbours_Å": {"Se–O": 1.7, "Ba–O": 2.69, "Cs–O": 3.25}, "neighbours": {"Cs": "9 O (3 at 3.25 and 6 at 3.31 Å), 3 Cs at 3.84 Å and 4 Se (1 at 4.00 and 3 at 4.02 Å) [3 more Se at 4.82 Å]", "Ba": "6 O at 2.69 Å [BaO₆ octahedron, angles 81 to 99°]", "Se": "3 O at 1.70 Å and 4 Cs (1 at 4.00 and 3 at 4.02 Å)", "O": "1 Se at 1.70 Å, 1 Ba at 2.69 Å and 3 Cs (1 at 3.25 and 2 at 3.31 Å)"}, "lowest_mixture_of_other_formulas": [{"formula": "Cs2SeO3", "space_group": "Pnma", "share_of_atoms": 0.545, "formation_energy_eV_per_atom": -1.587, "structure_is_by_analogy": true}, {"formula": "BaSeO3", "space_group": "P2_1/m", "share_of_atoms": 0.455, "formation_energy_eV_per_atom": -2.066, "structure_is_from": "the Materials Project"}], "energy_above_that_mixture_meV_per_atom": 35}, "structure": {"cell": {"a": 6.198, "c": 21.662}, "sites": [["Cs", "6c", 0, 0, 0.199], ["Ba", "3a", 0, 0, 0], ["Se", "6c", 0, 0, 0.3835], ["O", "18h", 0.1445, 0.8555, 0.5848]], "relaxed_in": "r²SCAN", "before_relaxation": {"source": "a calculated one, made by putting other elements into a structure from the Materials Project or the Crystallography Open Database and relaxing it with the learned potential PET-OMat", "space_group": "R-3m", "cell": {"a": 6.309, "c": 22.401}, "sites": [["Cs", "6c", 0, 0, 0.2006], ["Ba", "3a", 0, 0, 0], ["Se", "6c", 0, 0, 0.3819], ["O", "18h", 0.1448, 0.8552, 0.5872]]}}, "notes_on_the_results": {"notes": ["Through its 6 O, Ba shares corners with 6 Se. Through its 3 O, Se shares corners with 3 Ba. That count leaves out Cs.", "No moments survive from a start with parallel spins.", "The band gap is direct, at the zone-boundary point k = (0, 0, 1.5). Here k is in the reciprocal axes of the conventional cell."]}, "run_times": {"relaxation_and_ground_state": ["The learned potential PET-MAD, first guess at the structure, which DFT may not use (11 atoms): 16 s on 4 vCPUs (AMD EPYC).", "r²SCAN single point, 2 runs (11 atoms): 5 s (50 k-points, spin-polarised) and 14 s (196 k-points) on 4 vCPUs.", "r²SCAN relaxation (11 atoms, 50 k-points, 5 steps): 4 s on one H100 GPU.", "r²SCAN single point with band energies, 2 runs (11 atoms, 50 k-points): 12 s (bands at 48 k-points) and 19 s (bands at 30 k-points) on 4 vCPUs (Intel Xeon).", "Together these used 4.4 vCPU-minutes and 4 s of an H100."]}}